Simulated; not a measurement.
{"subject": "Diffusion of one Co adatom on Ru(0001) with a quarter monolayer of O", "series": ["Adatoms on Ru(0001) with a quarter monolayer of O, in which the adatom changes", "Co adatoms on Ru(0001), with a quarter monolayer of an adsorbate, in which the adsorbate changes"], "substrate": "The cell has Ru₆₄O₄ and one adatom, in 10.79 × 10.79 Å at 60°, and is 23.1 Å high. It was cut from the hcp crystal (a = 2.697 Å in r²SCAN+rVV10, and r²SCAN+rVV10's c/a of 1.577), with close-packed rows along x, and its lowest 32 atoms are held. The added element's arrangement is a chosen model, p(2×2) and begun in the hcp hollows, and wasn't compared with others, such as mixed, clustered or misfitted ones. The clean slab was relaxed in each semilocal method, also from one random shake, which found nothing lower by over 0.02 eV. No other reconstruction was tried, whatever the real face does.", "method": {"r²SCAN+rVV10": "Plane-wave PAW in the DFT code, with a cutoff of 570 eV (the middle of a smooth one), 3 × 3 k-points centred on Γ, Gaussian smearing of 0.15 eV extrapolated to zero, and a dipole correction. Spin is collinear, with a free moment. Each site and saddle is converged to 0.03 eV/Å on DFT's own forces, and each saddle's DFT curvature along its path is negative or nearly zero, unless a doubt says otherwise. Forces had an SCF tolerance of 1e-6 eV an atom, which is looser than the default. Each energy had the default, and the program's search for lower electronic states. In a magnetic slab that search keeps the order of the slab's moments.", "PBEsol": "Converged in the same way at its own lattice constant (-0.2%), with a cutoff of 510 eV. r²SCAN+rVV10's points didn't give its barriers, so it had a search of its own, from those paths.", "RPBE": "Converged in the same way at its own lattice constant (+1.4%), with a cutoff of 510 eV. It had a search of its own, from r²SCAN+rVV10's paths. Its search took in a site that another search had found, and that proved lower in this method.", "search": "The learned potential PET-MAD-S v1.6.0, corrected to this case's 35 r²SCAN+rVV10 points, proposed the structures. From 10 unlike places it found 7 sites and traced 4 paths between sites. Exchange with the surface's atoms isn't covered. Every energy here is DFT's, but which sites a saddle joins, and the stability of each point in other directions, rest on that corrected potential.", "left_out": "The energies have no zero-point or thermal part, and no spin–orbit coupling. The cell is neutral, and the surface has no defects but those named."}, "known_errors": ["No measurement on a strained, capped, alloyed or partly covered metal was compared. Against 87 measured barriers on flat faces, mostly of metals, r²SCAN+rVV10's median error is 26% (0.08 eV), more often too high than too low, which misses our mark of 20%. Between cases that share an adatom or a substrate and differ by over 0.1 eV, it has the right order in 169 of 186 pairs, with a mean error of 47% of the mean difference. The measurements have errors too, and those of different laboratories sometimes differ severalfold. On the 67 that all three have, the median errors are 25% in r²SCAN+rVV10, 26% in PBEsol and 19% in RPBE.", "Against 26 measured adsorption energies of metal atoms, nearly all on metals, r²SCAN+rVV10's median error is 26% (0.53 eV; always guessing the measured median gives 15%), and it binds too strongly in 21. That misses our mark of 10%.", "A harder search from other starts, begun on another potential, was made for 24 random cases of this sort. It changed none of 31 barriers by over 0.03 eV, and 2 more had a value in only one of the searches. Rearranged structures are only met by chance, and it met one over 0.1 eV below the usual search's lowest in 1 of those cases. In one its lowest site was 1.6 eV (20%) higher.", "In 15 random cases on flat metals, two more layers with a finer k-mesh and more vacuum changed barriers by a mean of 0.01 eV (2% of their mean size) and at most 0.03 eV, and adsorption energies by a mean of 0.04 eV (1% or less of their mean size) and at most 0.14 eV. In 1 case the larger cell gave no barrier. In one more the two cells' lowest sites were unlike structures, 2.8 eV apart.", "In 11 random cases on flat metals, a wider cell changed barriers by a mean of 0.01 eV (3% of their mean size) and at most 0.07 eV, and adsorption energies by a mean of 0.04 eV (1% of their mean size) and at most 0.11 eV. In one more the two cells' lowest sites were unlike structures, 1.1 eV apart."], "meanings": "An adsorption energy is from the clean slab and the free atom, and is negative where the atom binds. A barrier for hopping is the highest saddle on the lowest route that was found from the adatom's lowest site to a copy of it, less that site's energy. A structure counts as rearranged, and not as a site, if an atom of the slab has left its place, or if the adatom lies over 2 Å below where it would touch the slab from above (by covalent radii). The capping O isn't counted in that height, so a site may lie between the caps or under them. At a site the O may have moved to the next hollow, but not off the slab.", "doubts": ["Some of these results are doubtful; see the notes after them."], "energies_eV": {"barrier for hopping, in the easiest direction": {"r²SCAN+rVV10": 0.138, "PBEsol": 0.389, "RPBE": 0.294}, "adsorption energy": {"r²SCAN+rVV10": -3.422, "PBEsol": -4.196, "RPBE": -2.907}}, "agreement_between_methods": ["The barrier for hopping spans 0.251 eV among these 3 methods, or 92% of their mean size.", "The adsorption energy spans 1.289 eV among these 3 methods, or 37% of their mean size.", "They agree on the sign of each energy that more than one of them gives."], "rates_per_second": {"about": "At 25, 100, 250 and 400 °C, for crossing one copy of that saddle from the site that its barrier counts from, by transition-state theory with no tunnelling or recrossing. Every method takes r²SCAN+rVV10's prefactors, which treat the adatom alone, on a held slab, as a quantum harmonic oscillator. The prefactors haven't been checked against measurements, and an error of 0.1 eV in a barrier changes a rate 49-fold at 25 °C and 5.6-fold at 400 °C.", "hopping, in the easiest direction": {"prefactor": "2.1e12, 2.1e12, 2.1e12, 2.1e12 (from vibrations of 2.6, 2.6 and 6.5 THz at the site, and 3.2 and 6.4 THz across the saddle)", "note": "The barrier is under 3 kT from 400 °C in r²SCAN+rVV10. The motion is then no longer by separate hops, and the rate is only a scale.", "r²SCAN+rVV10": "9.8e9, 2.9e10, 9.9e10, 2.0e11", "PBEsol": "5.6e5, 1.2e7, 3.8e8, 2.6e9", "RPBE": "2.3e7, 2.3e8, 3.1e9, 1.3e10", "fastest_over_slowest": "1.7e4, 2.5e3, 2.6e2, 76"}}, "routes_in_r²SCAN+rVV10": {"barrier for hopping, in the easiest direction": "Routes of this height span the whole plane. On the corrected potential one of them has 4 moves, of 1.7, 1.3, 1.4 and 1.7 Å, and advances by (2.7, 4.7) Å."}, "sites_and_saddles_in_r²SCAN+rVV10": {"lowest site": {"place": "an fcc hollow (above no atom of the second layer)", "nearest_neighbours_A": "3 Ru at 2.46", "height_over_the_clean_slab's_outermost_atom_A": 0.84, "most_displaced_atom_of_the_slab": "O, by 0.07 Å", "adatom's_Bader_charge_e": 0.35, "adatom's_Hirshfeld_moment_muB": 2.1, "cell's_moment_muB": 0.09, "change_in_the_work_function_eV": -0.68, "atoms_around_the_adatom_A": "Co 0.00 0.00 0.00; Ru -1.30 0.75 -1.96; Ru 0.00 -1.50 -1.95; Ru 1.30 0.75 -1.95; O -2.75 1.59 -0.82; O 0.00 -3.18 -0.82; O 2.75 1.59 -0.82; Ru -2.69 -1.55 -2.07; Ru 0.00 3.11 -2.07; Ru 2.69 -1.55 -2.07"}, "saddle of the hop": {"energy_over_the_lowest_site_eV": 0.138, "place": "a bridge", "nearest_neighbours_A": "2 Ru at 2.41", "height_over_the_clean_slab's_outermost_atom_A": 0.88, "most_displaced_atom_of_the_slab": "O, by 0.07 Å", "adatom's_Bader_charge_e": 0.37, "adatom's_Hirshfeld_moment_muB": 2.18, "cell's_moment_muB": 4.43, "change_in_the_work_function_eV": -0.73, "adatom's_rough_share_of_the_motion_along_the_path": 0.99, "atoms_around_the_adatom_A": "Co 0.00 0.00 0.00; Ru 1.32 0.02 -2.01; Ru -1.32 0.02 -2.01; Ru 0.00 -2.19 -1.98; O 2.76 0.85 -0.85; O -2.76 0.85 -0.85; Ru 0.00 2.38 -2.08; O 0.00 -3.86 -0.86; Ru 2.69 -2.28 -2.10; Ru -2.69 -2.28 -2.10; Ru 2.70 2.48 -2.00; Ru -2.70 2.48 -2.00; Ru 0.00 0.81 -4.11"}, "other site 1": {"energy_over_the_lowest_site_eV": 0.006, "place": "0.3 Å from an fcc hollow (above no atom of the second layer)", "nearest_neighbours_A": "1 O at 2.01, 1 Ru at 2.38, 2 Ru at 2.60", "height_over_the_clean_slab's_outermost_atom_A": 0.78, "most_displaced_atom_of_the_slab": "O, by 0.12 Å", "adatom's_Bader_charge_e": 0.49, "adatom's_Hirshfeld_moment_muB": 2.17, "cell's_moment_muB": 4.6, "change_in_the_work_function_eV": -0.6, "atoms_around_the_adatom_A": "Co 0.00 0.00 0.00; O 1.65 -0.95 -0.67; Ru -1.09 0.63 -2.03; Ru 1.63 0.71 -1.90; Ru 0.20 -1.77 -1.90; Ru 0.35 2.90 -1.89; Ru -2.34 -1.75 -1.89; O -1.08 3.76 -0.79; O -3.80 -0.94 -0.79; Ru 3.05 -1.76 -1.91"}, "other site 2": {"energy_over_the_lowest_site_eV": 0.014, "place": "an hcp hollow (above an atom of the second layer)", "nearest_neighbours_A": "1 Ru at 2.48, 2 Ru at 2.50", "height_over_the_clean_slab's_outermost_atom_A": 0.79, "most_displaced_atom_of_the_slab": "O, by 0.07 Å", "adatom's_Bader_charge_e": 0.39, "adatom's_Hirshfeld_moment_muB": 2.23, "cell's_moment_muB": 5.07, "change_in_the_work_function_eV": -0.63, "atoms_around_the_adatom_A": "Co 0.00 0.00 0.00; Ru 1.28 -0.92 -1.91; Ru -1.33 -0.92 -1.90; Ru -0.03 1.48 -2.01; O 2.72 -0.09 -0.75; O -2.79 -0.09 -0.76; Ru 2.66 1.56 -1.91; Ru -0.03 -3.12 -1.92; Ru -2.73 1.56 -1.91; Ru -0.03 -0.12 -4.02"}}, "in_the_other_searches": {"PBEsol": {"lowest site": {"nearest_neighbours_A": "1 O at 1.83, 1 Ru at 2.25, 2 Ru at 2.44", "size_of_the_adatom's_moment_muB": 1.38}, "saddle of the easiest hop": {"place": "0.2 Å from an fcc hollow (above no atom of the second layer)", "nearest_neighbours_A": "1 O at 1.87, 1 Ru at 2.35, 1 Ru at 2.39, 1 Ru at 2.55", "size_of_the_adatom's_moment_muB": 1.85}}, "RPBE": {"lowest site": {"nearest_neighbours_A": "1 O at 1.71, 2 Ru at 2.34, 1 Ru at 2.58", "size_of_the_adatom's_moment_muB": 0.75}, "saddle of the easiest hop": {"place": "0.2 Å from an fcc hollow (above no atom of the second layer)", "nearest_neighbours_A": "1 O at 1.92, 1 Ru at 2.42, 1 Ru at 2.47, 1 Ru at 2.63", "size_of_the_adatom's_moment_muB": 2.02}}}, "clean_surface": {"work_function_eV": {"r²SCAN+rVV10": 5.3, "PBEsol": 5.3, "RPBE": 5.07}, "top_layer's_d_band_centre_from_the_Fermi_level_eV": {"r²SCAN+rVV10": {"Ru": -1.76}}, "largest_Hirshfeld_moment_of_an_atom_muB": {"r²SCAN+rVV10": 0.21, "PBEsol": 0.0, "RPBE": 0.0}}, "free_atom": {"moment_muB": {"r²SCAN+rVV10": 3.0, "PBEsol": 3.0, "RPBE": 3.0}}, "notes_on_the_results": {"doubts": ["The methods give the adatom unlike spins at its lowest site, with 2.1 μB in r²SCAN+rVV10, 1.4 μB in PBEsol and 0.7 μB in RPBE.", "The clean slab is magnetic in r²SCAN+rVV10 (up to 0.21 μB on an atom), but not in PBEsol and RPBE. That magnetism may be an error of the functional, which its values then carry."]}, "run_times": ["r²SCAN+rVV10 relaxation of a bulk metal in the DFT code (2 atoms): 12 s on 8 vCPUs (AMD EPYC).", "r²SCAN+rVV10 relaxation of a clean slab (68 atoms): 830 s on 16 vCPUs (AMD EPYC).", "search for sites and paths on the learned potential PET-MAD-S v1.6.0 (69 atoms): 948 s on 8 vCPUs (AMD EPYC).", "r²SCAN+rVV10 single points that steer the search in the DFT code, 8 runs (69 atoms): 446 to 1,076 s each on 16 vCPUs (AMD EPYC, Intel Xeon, Intel Xeon 6975P-C).", "search for sites and paths on the learned potential PET-MAD-S v1.6.0, corrected to the DFT points so far, 9 runs (69 atoms): 230 to 1,142 s each on 8 vCPUs (AMD EPYC, Intel Xeon).", "r²SCAN+rVV10 points that settle a minimum, and its search for lower states, in the DFT code, 3 runs (69 atoms): 2,346 to 5,423 s each on 16 vCPUs (AMD EPYC 9755, Intel Xeon, Intel Xeon 6975P-C).", "r²SCAN+rVV10 points that settle a saddle, and its search for lower states, in the DFT code, 2 runs (69 atoms): 2,591 to 9,681 s each on 16 vCPUs (AMD EPYC 9755, Intel Xeon).", "r²SCAN+rVV10 single point of a clean slab, with the search for lower states, in the DFT code (68 atoms): 844 s on 16 vCPUs (AMD EPYC).", "r²SCAN+rVV10 states of a free atom in the DFT code (1 atoms): 275 s on 8 vCPUs (AMD EPYC).", "r²SCAN+rVV10 single points for the adatom's vibrations in the DFT code, 2 runs (69 atoms): 878 to 1,846 s each on 16 vCPUs (AMD EPYC).", "PBEsol relaxation of a bulk metal in the DFT code (2 atoms): 8 s on 8 vCPUs (AMD EPYC).", "PBEsol relaxation of a clean slab, 2 runs (68 atoms): 23 to 225 s each on 16 vCPUs (AMD EPYC).", "PBEsol single point of a clean slab, with the search for lower states, in the DFT code (68 atoms): 221 s on 16 vCPUs (AMD EPYC).", "PBEsol states of a free atom in the DFT code (1 atoms): 52 s on 8 vCPUs (AMD EPYC).", "PBEsol points that settle a minimum, and its search for lower states, in the DFT code, 6 runs (69 atoms): 278 to 1,066 s each on 16 vCPUs (AMD EPYC, Intel Xeon).", "PBEsol points that settle a saddle, and its search for lower states, in the DFT code, 4 runs (69 atoms): 728 to 991 s each on 16 vCPUs (Intel Xeon).", "PBEsol single points that steer the search in the DFT code, 5 runs (69 atoms): 97 to 364 s each on 16 vCPUs (AMD EPYC, Intel Xeon).", "RPBE relaxation of a bulk metal in the DFT code (2 atoms): 8 s on 8 vCPUs (AMD EPYC).", "RPBE relaxation of a clean slab, 2 runs (68 atoms): 22 to 273 s each on 16 vCPUs (AMD EPYC).", "RPBE single point of a clean slab, with the search for lower states, in the DFT code (68 atoms): 249 s on 16 vCPUs (AMD EPYC).", "RPBE states of a free atom in the DFT code (1 atoms): 26 s on 8 vCPUs (AMD EPYC).", "RPBE points that settle a minimum, and its search for lower states, in the DFT code, 3 runs (69 atoms): 647 to 1,153 s each on 16 vCPUs (AMD EPYC, Intel Xeon).", "RPBE points that settle a saddle, and its search for lower states, in the DFT code, 2 runs (69 atoms): 915 to 1,382 s each on 16 vCPUs (Intel Xeon).", "r²SCAN+rVV10 points that settle a minimum, and its search for lower states, in the DFT code (69 atoms): 89 s on one H100.", "RPBE points that settle a minimum, and its search for lower states, in the DFT code, 3 runs (69 atoms): 37 to 55 s each on one H100.", "RPBE single points that steer the search in the DFT code, 6 runs (69 atoms): 15 to 20 s each on one H100.", "search for sites and paths on the learned potential PET-MAD-S v1.6.0, corrected to the DFT points so far, 3 runs (69 atoms): 442 to 821 s each on 16 vCPUs (AMD EPYC, Intel Xeon).", "RPBE points that settle a saddle, and its search for lower states, in the DFT code, 2 runs (69 atoms): 58 to 59 s each on one H100."]}